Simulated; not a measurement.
{"material": "amorphous SiO₂/largely crystalline HfO₂ with an oxide layer of 75% Sr and 25% Ge", "family": "dipole layers between amorphous silica and largely crystalline hafnia", "design": {"dopant": "Ge", "codopant": "Sr", "share": 75}, "added_cations_1e14_per_cm2": {"Ge": 1.81, "Sr": 5.44}, "method": "Learned potentials made this structure. NEP89 quenched the two films, and PET-MAD relaxed them, and then, with every mass set to 25 u, melted the middle of the stack at 5000 K, held it at 3200 K for 4.5 ps, cooled it to 1400 K in 9 ps and then to 100 K, and relaxed it. r²SCAN at 500 eV (PAW, Γ point, dipole correction) then relaxed it for up to 12 steps, towards 0.12 eV/Å. Atoms tagged 0 stayed where the potentials put them, and those tagged 2 moved as one body. The undoped stacks' and crystalline oxides' values were calculated beforehand in the DFT code, with the same PAW files. A threshold shift is the vacuum step of a blank, which is the same stack with a layer of HfO₂, less this stack's.", "check_against_measurements": "This method missed its check: for six elements, differences between mean shifts were 0.32 V off, where 0.25 was allowed and predicting no change gives 0.44. That supports a large change's direction, and not its size. The other quantities are unchecked. No measured shift was compared for Ge. Measured with Sr alone, in other stacks: the most negative of five caps of unknown dose (Kirsch et al., Applied Physics Letters, 2008), whose shifts were 0.25 to 0.6 V in size (Sivasubramani et al., VLSI Symposium 2007).", "limits": "There is no silicon channel, gate metal or fixed charge, and the layer was put at the interface by hand. The potentials have no explicit long-range electrostatics. PET-MAD's energies favour large dipoles more than r²SCAN's do, so it probably exaggerates differences between layers. The slab's free faces can set its gap. The melt's height is fixed by an assumed volume for each oxide, which the added thickness mostly repeats.", "note": "This is one small glass. Its step scatters from glass to glass by 0.6 to 1.2 V, depending on the layer, so only the mean of many is a prediction. A state's shares are as the DFT code divides it among the atoms, and another division would give other shares.", "zero_of_the_shifts": "The blank only adds HfO₂ to HfO₂, which should shift nothing, yet its vacuum step lies 0.26 ± 0.05 V from that of the stack with no layer, for an unknown cause. So the zero of these shifts is unsure by about that much, and those from the blank were mostly more negative than the measured ones.", "threshold_shift_of_all_cells_V": {"mean": -0.923, "standard_error": 0.083, "cells": 128, "mean_from_the_stack_with_no_layer": -0.659}, "r2SCAN": {"vacuum_step_hafnia_less_silica_eV": -0.353, "slab_gap_eV": 3.841, "highest_filled_state_shares": {"O": 0.96, "Si": 0.03, "Hf": 0.0, "Sr": 0.01, "Ge": 0.0}, "lowest_empty_state_shares": {"O": 0.59, "Si": 0.06, "Hf": 0.22, "Sr": 0.09, "Ge": 0.04}, "threshold_shift_V": -1.167, "largest_force_left_eV_per_angstrom": 0.051, "dopants": {"Ge": {"effective_coordination_number": 4.14, "oxygen_bond_angstrom": 1.776, "share_of_its_oxygens_on_Si": 0.0, "share_of_its_oxygens_on_Hf": 0.5}, "Sr": {"effective_coordination_number": 5.07, "oxygen_bond_angstrom": 2.513, "share_of_its_oxygens_on_Si": 0.56, "share_of_its_oxygens_on_Hf": 0.3}}, "Si_O_Si_bridges": 45, "oxygens_on_one_Si": 6, "O_O_bonds": 0}, "structure_from_the_learned_potentials": {"cell_angstrom": [10.5, 10.5, 29.0], "elements": "O Si O Si O O O Si O O Si Si O O Si Si O Si O Si O O O O O O Si O O Si Si O Si O O O O O O O O O Si O Si Si Si Si O O O O O O O O Si Si O O O O Si Si O O Si O O O O Si O O Hf O Hf O O O O O O O Hf Hf O Hf O O O O O O O O O O O Hf O Hf O O O Hf Hf O Hf O Hf O O O O Hf O O O O O Hf Hf Hf O Hf O Hf O O O O O Hf Hf O Hf Hf Hf O Hf O Hf O O O O O Sr O Sr O O Sr Sr Ge Sr O O O Sr Ge", "tags": "100110101110011100010110001110011100100000011001011110001000101100111110121121111111111222122111222222212111222122212121222111112221211222211122111111111111111111", "positions_angstrom": [[7.54, 0.025, 10.301], [8.084, 5.656, 6.528], [2.458, 1.23, 7.724], [0.907, 3.289, 13.469], [4.124, 6.425, 9.909], [4.621, 7.228, 5.433], [2.323, 3.042, 9.826], [8.967, 0.831, 7.112], [3.658, 8.613, 11.595], [6.344, 8.27, 10.64], [2.26, 1.866, 10.962], [7.81, 8.662, 6.729], [7.625, 8.585, 8.362], [9.158, 4.344, 10.063], [3.355, 7.139, 11.187], [6.742, 9.334, 9.5], [8.011, 5.58, 8.156], [2.859, 3.557, 5.695], [8.404, 7.239, 6.201], [5.013, 5.105, 12.555], [5.014, 1.647, 7.17], [6.301, 5.876, 11.873], [9.448, 1.9, 10.804], [6.356, 9.006, 6.097], [0.539, 3.223, 7.892], [4.599, 8.04, 7.896], [5.17, 2.296, 11.13], [10.436, 4.093, 12.298], [3.811, 1.378, 11.182], [5.016, 5.669, 5.847], [3.93, 6.607, 8.322], [8.471, 6.766, 10.564], [1.245, 7.37, 9.157], [3.679, 6.064, 12.409], [9.648, 1.973, 6.163], [4.716, 5.544, 7.425], [9.919, 9.852, 10.873], [10.43, 6.488, 8.88], [6.643, 5.344, 5.763], [5.637, 10.237, 8.686], [2.336, 6.854, 8.08], [2.965, 3.714, 7.306], [6.07, 1.26, 8.317], [4.833, 3.788, 11.598], [7.198, 7.19, 11.536], [10.417, 3.417, 6.374], [4.815, 8.59, 6.367], [8.785, 0.469, 11.217], [9.85, 0.458, 8.406], [3.199, 8.54, 14.655], [6.013, 1.572, 12.348], [1.69, 2.232, 12.395], [1.726, 7.073, 10.707], [3.967, 4.629, 5.1], [7.546, 1.38, 7.67], [0.984, 8.976, 8.972], [7.411, 1.953, 13.148], [3.644, 0.997, 6.582], [3.87, 9.921, 6.152], [9.304, 4.615, 6.143], [1.461, 0.697, 10.199], [1.226, 3.705, 5.391], [9.03, 5.807, 9.386], [9.306, 3.425, 11.365], [8.76, 9.914, 6.324], [3.258, 1.998, 5.335], [0.318, 10.3, 9.537], [7.878, 7.669, 12.878], [5.862, 2.202, 9.66], [10.37, 2.502, 14.38], [8.361, 0.64, 12.777], [2.073, 2.758, 8.258], [7.956, 3.302, 12.332], [3.241, 9.098, 22.078], [9.866, 6.762, 16.437], [8.495, 7.786, 20.226], [1.488, 7.984, 22.364], [3.429, 10.013, 17.969], [4.834, 10.43, 20.186], [1.3, 7.785, 16.466], [6.868, 10.214, 18.633], [8.478, 5.241, 19.621], [4.87, 2.556, 20.299], [0.076, 5.277, 17.941], [3.351, 1.229, 19.675], [3.411, 6.131, 19.667], [4.018, 1.138, 15.305], [10.239, 0.071, 23.467], [8.488, 4.169, 23.893], [4.987, 4.168, 23.9], [5.042, 7.696, 20.316], [8.49, 1.363, 23.842], [1.491, 9.423, 23.891], [5.179, 5.224, 19.608], [3.032, 5.004, 17.885], [9.609, 10.468, 18.444], [10.238, 9.099, 22.078], [8.488, 9.421, 23.893], [4.988, 6.611, 23.843], [3.24, 5.318, 23.469], [10.236, 1.321, 21.882], [3.241, 0.068, 23.47], [1.486, 6.612, 23.836], [8.471, 2.228, 20.147], [1.485, 1.364, 23.839], [10.316, 1.32, 19.695], [10.356, 6.387, 19.819], [10.262, 2.693, 18.13], [6.739, 0.069, 23.469], [3.241, 3.849, 22.078], [8.487, 2.733, 22.367], [6.611, 7.654, 18.291], [6.735, 3.85, 22.079], [3.24, 1.322, 21.887], [4.989, 9.42, 23.896], [1.544, 3.863, 18.473], [6.733, 6.572, 21.887], [3.386, 7.703, 18.42], [6.736, 9.1, 22.077], [1.553, 2.543, 20.174], [10.238, 6.571, 21.883], [8.487, 7.984, 22.367], [6.737, 5.318, 23.471], [1.656, 8.836, 18.468], [1.481, 7.74, 20.205], [8.396, 8.872, 18.392], [7.099, 2.84, 17.952], [5.093, 9.049, 18.818], [1.492, 4.17, 23.893], [3.24, 6.572, 21.885], [4.992, 1.362, 23.845], [8.372, 5.22, 16.554], [8.49, 6.61, 23.837], [8.692, 3.976, 18.081], [6.72, 6.372, 19.841], [10.24, 3.847, 22.078], [4.989, 7.982, 22.368], [1.49, 2.733, 22.365], [10.24, 5.318, 23.466], [10.267, 7.809, 18.406], [6.437, 1.582, 19.453], [4.824, 1.491, 18.01], [4.988, 2.732, 22.369], [6.737, 1.324, 21.885], [7.3, 2.176, 14.695], [1.549, 5.18, 20.047], [5.317, 4.827, 14.111], [2.454, 2.113, 17.816], [9.666, 0.656, 15.521], [1.535, 0.002, 19.64], [10.29, 7.775, 12.602], [8.686, 8.375, 16.487], [1.607, 10.468, 16.401], [8.017, 5.202, 14.111], [3.002, 6.025, 15.157], [3.23, 0.876, 16.799], [4.227, 10.181, 13.212], [0.41, 9.452, 14.168], [10.11, 6.404, 14.58], [1.945, 4.239, 14.183], [5.483, 2.976, 16.109], [1.678, 9.066, 15.262]]}, "structure_after_r2SCAN": {"cell_angstrom": [10.5, 10.5, 29.0], "elements": "O Si O Si O O O Si O O Si Si O O Si Si O Si O Si O O O O O O Si O O Si Si O Si O O O O O O O O O Si O Si Si Si Si O O O O O O O O Si Si O O O O Si Si O O Si O O O O Si O O Hf O Hf O O O O O O O Hf Hf O Hf O O O O O O O O O O O Hf O Hf O O O Hf Hf O Hf O Hf O O O O Hf O O O O O Hf Hf Hf O Hf O Hf O O O O O Hf Hf O Hf Hf Hf O Hf O Hf O O O O O Sr O Sr O O Sr Sr Ge Sr O O O Sr Ge", "tags": "100110101110011100010110001110011100100000011001011110001000101100111110121121111111111222122111222222212111222122212121222111112221211222211122111111111111111111", "positions_angstrom": [[7.491, -0.03, 10.36], [8.084, 5.656, 6.528], [2.458, 1.23, 7.724], [1.014, 3.196, 13.432], [4.102, 6.37, 9.891], [4.621, 7.228, 5.433], [2.349, 2.994, 9.822], [8.967, 0.831, 7.112], [3.637, 8.603, 11.433], [6.242, 8.217, 10.541], [2.35, 1.8, 10.953], [7.81, 8.662, 6.729], [7.625, 8.585, 8.362], [9.236, 4.348, 10.047], [3.305, 7.116, 11.135], [6.721, 9.322, 9.484], [8.011, 5.58, 8.156], [2.859, 3.557, 5.695], [8.404, 7.239, 6.201], [4.91, 5.067, 12.434], [5.014, 1.647, 7.17], [6.211, 5.833, 11.77], [9.416, 1.867, 10.744], [6.356, 9.006, 6.097], [0.539, 3.223, 7.892], [4.599, 8.04, 7.896], [5.19, 2.293, 11.063], [10.654, 3.944, 12.16], [3.908, 1.28, 11.048], [5.016, 5.669, 5.847], [3.93, 6.607, 8.322], [8.408, 6.734, 10.537], [1.239, 7.376, 9.137], [3.595, 6.039, 12.349], [9.648, 1.973, 6.163], [4.716, 5.544, 7.425], [9.884, 9.836, 10.845], [10.43, 6.488, 8.88], [6.643, 5.344, 5.763], [5.637, 10.237, 8.686], [2.336, 6.854, 8.08], [2.965, 3.714, 7.306], [6.07, 1.26, 8.317], [4.725, 3.765, 11.48], [7.091, 7.162, 11.452], [10.417, 3.417, 6.374], [4.815, 8.59, 6.367], [8.765, 0.457, 11.218], [9.85, 0.458, 8.406], [3.477, 8.408, 14.412], [6.092, 1.668, 12.269], [1.924, 2.179, 12.427], [1.688, 7.034, 10.677], [3.967, 4.629, 5.1], [7.546, 1.38, 7.67], [0.984, 8.976, 8.972], [7.465, 2.047, 13.115], [3.644, 0.997, 6.582], [3.87, 9.921, 6.152], [9.304, 4.615, 6.143], [1.458, 0.677, 10.223], [1.226, 3.705, 5.391], [9.038, 5.791, 9.378], [9.414, 3.394, 11.325], [8.76, 9.914, 6.324], [3.258, 1.998, 5.335], [0.314, 10.3, 9.544], [7.689, 7.724, 12.795], [5.917, 2.243, 9.614], [10.45, 2.341, 14.242], [8.362, 0.674, 12.782], [2.073, 2.758, 8.258], [8.073, 3.362, 12.294], [3.406, 8.77, 21.571], [10.012, 6.455, 15.987], [8.641, 7.467, 19.725], [1.653, 7.656, 21.857], [3.591, 9.654, 17.503], [4.994, 10.083, 19.731], [1.41, 7.539, 15.957], [7.045, 9.897, 18.191], [8.672, 4.906, 19.185], [5.025, 2.236, 19.798], [0.252, 4.96, 17.441], [3.522, 0.898, 19.216], [3.596, 5.815, 19.18], [4.193, 0.946, 14.89], [10.404, -0.258, 22.96], [8.653, 3.84, 23.386], [5.152, 3.84, 23.393], [5.189, 7.356, 19.798], [8.655, 1.034, 23.335], [1.656, 9.094, 23.384], [5.367, 4.909, 19.051], [3.263, 4.627, 17.388], [9.766, 10.164, 17.932], [10.403, 8.77, 21.57], [8.652, 9.092, 23.386], [5.153, 6.283, 23.336], [3.405, 4.99, 22.962], [10.401, 0.993, 21.375], [3.406, -0.261, 22.962], [1.651, 6.284, 23.329], [8.652, 1.896, 19.657], [1.65, 1.036, 23.332], [10.495, 0.998, 19.2], [10.539, 6.044, 19.327], [10.42, 2.36, 17.628], [6.904, -0.26, 22.962], [3.406, 3.52, 21.571], [8.652, 2.404, 21.86], [6.772, 7.344, 17.785], [6.9, 3.521, 21.572], [3.405, 0.993, 21.38], [5.154, 9.091, 23.389], [1.706, 3.539, 17.946], [6.898, 6.244, 21.38], [3.536, 7.321, 17.852], [6.901, 8.772, 21.57], [1.706, 2.225, 19.668], [10.403, 6.242, 21.376], [8.652, 7.655, 21.86], [6.902, 4.989, 22.964], [1.817, 8.514, 17.982], [1.68, 7.403, 19.702], [8.555, 8.557, 17.919], [7.18, 2.618, 17.605], [5.27, 8.746, 18.332], [1.656, 3.842, 23.386], [3.405, 6.243, 21.378], [5.157, 1.034, 23.338], [8.433, 5.05, 16.283], [8.655, 6.281, 23.33], [8.83, 3.649, 17.634], [6.902, 6.049, 19.331], [10.405, 3.518, 21.57], [5.154, 7.653, 21.861], [1.655, 2.404, 21.858], [10.405, 4.99, 22.959], [10.43, 7.497, 17.948], [6.616, 1.246, 19.023], [5.004, 1.082, 17.568], [5.153, 2.403, 21.862], [6.902, 0.995, 21.378], [7.282, 2.37, 14.626], [1.733, 4.85, 19.523], [5.231, 4.78, 13.98], [2.672, 1.813, 17.358], [9.881, 0.407, 15.303], [1.689, -0.327, 19.149], [10.174, 7.641, 12.361], [8.844, 8.08, 16.022], [1.773, 10.208, 16.003], [7.729, 5.248, 14.002], [3.23, 5.918, 15.155], [3.438, 0.548, 16.363], [4.675, 9.959, 12.996], [0.592, 9.275, 13.754], [9.98, 6.135, 14.126], [1.953, 4.164, 14.266], [5.339, 2.952, 16.01], [1.875, 8.865, 14.808]]}, "run_times": ["melt and quench of 2 cells with the learned potential PET-MAD, 64 runs (162 atoms): 2,434 to 6,188 s each on 4 vCPUs (AMD EPYC, Intel Xeon).", "r²SCAN relaxation, 128 runs (162 atoms): 106 to 1,242 s each on 16 vCPUs (AMD EPYC, Intel Xeon).", "HSE06 single point, 4 runs (162 atoms): 413 to 866 s each on 16 vCPUs (AMD EPYC, Intel Xeon)."]}